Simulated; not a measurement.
{"formula": "U(HPO3)2", "space_group": "P-3m1", "property": "Bader charges", "method": {"name": "r²SCAN+rVV10, with Bader's analysis of the density", "program": "our DFT code", "known_error": "In our tests on over 100 crystals, our DFT code's and VASP's mean charges of an element differed by 0.01 e in the median, and by about 0.3 e at most, in perchlorates, where our DFT code's match a calculation with all the electrons."}, "notes": ["A Bader charge is not an oxidation state: in a salt it's usually smaller, and in an alloy it also counts how the atoms share the space.", "Our own script averages the atoms' charges, and gives any maximum of the density on a bond between two like atoms of a non-metal or metalloid to those atoms.", "The values leave out spin–orbit coupling.", "The remaining notes are on the crystal's structure and ground state.", "A partly filled 5f shell has several states in r²SCAN, and a calculation can end in one that is up to 0.1 eV per atom above the lowest, with another gap and another ranking of the magnetic orders.", "The ground state's moments on uranium are the spins alone, without the orbital moments that spin–orbit coupling brings. The real moments on uranium, and their order, may be quite different, or they may vanish.", "r²SCAN puts the filled 5f levels of uranium too high and the empty ones too low, so the real gap may be much wider than r²SCAN's, as it was by 1.5 to 2 eV in our tests of three dioxides.", "With spin–orbit coupling a gap in r²SCAN+rVV10 is usually too narrow, so it needn't be nearer the real one than the gap without.", "r²SCAN+rVV10 can choose the wrong magnetic order, or give one to a crystal that really has none."], "caution": "The crystal's structure or ground state is in some doubt; see the notes after the results.", "values": {"mean_charges_e": {"U": 2.81, "H": -0.57, "P": 3.68, "O": -1.51}, "mean_basin_volumes_Å3": {"U": 17.5, "H": 9.9, "P": 3.6, "O": 17.4}}, "structure": {"cell": {"a": 5.768, "c": 5.17}, "sites": [["U", "1a", 0, 0, 0], ["H", "2d", "1/3", "2/3", 0.4046], ["P", "2d", "1/3", "2/3", 0.675], ["O", "6i", 0.1873, 0.8127, 0.7615]], "relaxed_in": "r²SCAN+rVV10", "starting_structure": "a calculated one from the Open Quantum Materials Database"}, "ground_state": {"method": "r²SCAN+rVV10", "program": "our DFT code", "energy_above_hull_meV_per_atom": 6, "magnetic_order": "antiferromagnetic"}, "notes_on_the_results": {"notes": ["The remaining notes are on the crystal's structure and ground state.", "In its magnetic order, a distortion strains the crystal by up to 1.3% and shifts atoms by up to 0.04 Å, which is averaged out in the structure that is given."]}, "run_times": {"this_property": ["Our DFT code, r²SCAN+rVV10 single point with Bader charges (22 atoms, 140 k-points, spin-polarised): 38 s on 16 vCPUs (AMD EPYC)."]}}